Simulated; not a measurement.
{"formula": "LaNiZn2Ga", "space_group": "P4/mmm", "property": "optical response and colour of a metal", "method": {"name": "r²SCAN", "program": "dft", "known_error": "In our tests on 21 metals, its reflectance near 633 nm missed the measured one by 4 percentage points in the median, but by 19 to 28 in copper, TiN and AuAl₂, and in an earlier test by 38 in VN."}, "notes": ["The spectrum is that of independent particles, without local fields or spin–orbit coupling. The free electrons' damping isn't calculated, but taken as 0.1 eV. The transitions between bands are smeared by 0.1 eV, and their lifetimes, which would smooth peaks and dips, are left out.", "A reflectance is a flat surface's at normal incidence, and the colour is that of its mirror reflection in daylight. They and ε are means over polarisations. The film is free-standing and has that mean ε, and the sunlight is AM1.5G. The sphere is far smaller than the wavelength, and a value for a range is a mean over photon energy.", "r²SCAN misplaces the f levels of La, so the transitions from or to them are unreliable.", "The lowest plasmon is taken as the first energy at which ε₁ rises through zero with an ε₂ under 2, or under 5 if that zero is sharp. The strongest peak of energy loss can lie far higher. Over 8 eV ε₁ often grazes zero, so the plasmon can be many eV wide, and another zero could have counted. Its energy hasn't been tested against measurement."], "structure": {"cell": {"a": 4.597, "c": 4.533}, "sites": [["La", "1a", 0, 0, 0], ["Ni", "1d", 0.5, 0.5, 0.5], ["Zn", "2e", 0, 0.5, 0.5], ["Ga", "1c", 0.5, 0.5, 0]], "relaxed_in": "r²SCAN", "starting_structure": "a calculated one from the Alexandria database"}, "values": {"unscreened_plasma_energy_of_free_electrons_eV": 2.74, "least_unscreened_plasma_energy_over_polarisations_eV": 2.67, "polarisation_of_plasmon_and_onset": "none, as they are those of the mean ε", "lowest_plasmon_eV": 13.2, "interband_onset_eV": null, "reflectance_percent": {"450 nm": 49, "550 nm": 55, "633 nm": 53, "650 nm": 54}, "permittivity_at_633_nm": {"ε1": 4.4, "ε2": 23}, "interband_ε2": {"0.5 eV": 40, "0.75 eV": 28, "1 eV": 21, "1.25 eV": 17, "1.5 eV": 22, "2 eV": 22, "3 eV": 12, "5 eV": 7.8}, "colour_CIELAB": {"L*": 79, "a*": -5, "b*": 4, "C*": 7}, "sunlight_absorbed_by_an_opaque_piece_percent": 47, "daylight_through_a_10_nm_film_percent": 19, "width_of_hyperbolic_range_eV": 0.0, "absorption_of_a_small_sphere_in_water_um2_per_um3": {"400 to 700 nm": 15, "700 to 1350 nm": 4.5}, "mean_interband_ε2_from_800_to_2500_nm": 24}, "ground_state": {"method": "r²SCAN", "program": "dft", "energy_above_hull_meV_per_atom": 91, "magnetic_order": "none"}, "notes_on_the_results": {"notes": ["The free electrons' plasma energy is 2.74 eV (2.7 across c and 2.9 along c). The mean ε₁ first rises through zero at 0.73 eV, but with an ε₂ of 30 that is too damped to count as a plasmon. The lowest zero that is sharp, or has little loss, is the plasmon at 13.20 eV.", "Up to 8 eV, the mean ε₂ of the transitions between bands has local peaks of 28 at 1.7 eV and 14 at 3.7 eV. It is already over 1 at 0.3 eV, the lowest energy that is looked at, so no onset is given. A clear window, in which it stays under 1 just above the plasmon, is looked for only where the plasmon lies under 5 eV.", "At 633 nm, depending on the polarisation, it reflects 54% across c and 51% along c, a contrast of 2 points by the unrounded values.", "The absorption of a small sphere of it in water has no strong, clear peak between 0.5 and 5 eV, but rises to 65 μm² per μm³ by 5 eV. The sphere's plasmon needs ε₁ near −3.5 and a small ε₂.", "From 2.88 eV to 3.46 eV, ε₁ is negative for one polarisation and positive for another, and that is the widest of several such stretches. But to count as hyperbolic it has to be larger in size than ε₂ in both, and no such range is 0.05 eV wide. Within that stretch it comes nearest at 3.13 eV, where ε is 1.5 + 12i across c and −1.6 + 13i along c."]}, "run_times": {"this_property": ["r²SCAN single point with independent-particle optics (5 atoms, 588 k-points, 294-point k-mesh for the optics, 80 bands, k·p interpolation between the k-points): 41 s on 4 vCPUs (Intel Xeon)."]}}